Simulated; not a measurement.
{"formula": "Ni2Pd8Ag", "space_group": "C2/m", "property": "electric field gradients and quadrupole couplings", "method": {"name": "r²SCAN", "program": "our DFT code", "known_error": "In our tests on 74 crystals, none a known magnet or with a U, 83 quadrupole couplings lay typically 10% from the measured ones, but small ones can be far off, and in four salts with nearly degenerate d orbitals Fe's Mössbauer splittings were mostly 1.6 to 3 times too large."}, "notes": ["The gradients are for atoms at rest. Vzz is the tensor's principal value of largest size. A coupling is the size of eQVzz/h, for the isotope's tabulated quadrupole moment Q (Stone, IAEA, INDC(NDS)-0833, 2021). A site's number counts its element's sites in the structure's order.", "The gradient at Ni is less sure than the known error says. In our repeats of gradients over 0.3 × 10²¹ V/m² that passed our other checks, our DFT code's and VASP's sizes differed by over a quarter at 17 of 48 sites of Ni and 12 of 44 of Ir, against 4% of all others.", "The gradients are those of the magnetic state, whose order, uneven filling of the orbitals or slight distortion can give a site a gradient or an asymmetry that the structure's symmetry forbids. Where it makes a site's atoms differ, the largest is given. An NQR line leaves out the hyperfine field of that order, which would split it.", "The remaining notes are on the crystal's structure and ground state.", "r²SCAN can give a metal moments that are too large, or that the real one lacks, and can choose the wrong order."], "caution": "Some of these results are doubtful; see the notes after them.", "values": {"sites": {"Ni": {"Vzz_1e21_V_per_m2": 2.62, "asymmetry": 0.78, "Vzz_axis": "at 58° to its shortest bond (to Pd)", "isotope": "61Ni", "quadrupole_coupling_size_MHz": 10.2, "highest_NQR_line_MHz": 5.62}, "Pd1": {"Vzz_1e21_V_per_m2": 0.46, "asymmetry": 0.32, "isotope": "105Pd", "quadrupole_coupling_size_MHz": 7.42, "highest_NQR_line_MHz": 2.18}, "Pd2": {"Vzz_1e21_V_per_m2": -1.15, "asymmetry": 0.17, "isotope": "105Pd", "quadrupole_coupling_size_MHz": 18.4, "highest_NQR_line_MHz": 5.47}, "Pd3": {"Vzz_1e21_V_per_m2": -1.61, "asymmetry": 0.58, "isotope": "105Pd", "quadrupole_coupling_size_MHz": 25.7, "highest_NQR_line_MHz": 7.3}, "Pd4": {"Vzz_1e21_V_per_m2": 0.93, "asymmetry": 0.82, "isotope": "105Pd", "quadrupole_coupling_size_MHz": 14.8, "highest_NQR_line_MHz": 4.04}, "Ag": {"Vzz_1e21_V_per_m2": 0.92, "asymmetry": 0.62}}}, "structure": {"cell": {"a": 13.908, "b": 3.886, "c": 6.184, "beta": 106.86}, "sites": [["Ni", "4i", 0.2722, 0, 0.3592], ["Pd", "4i", 0.099, 0, 0.4661], ["Pd", "4i", 0.1838, 0, 0.9194], ["Pd", "4i", 0.3543, 0, 0.7941], ["Pd", "4i", 0.452, 0, 0.2747], ["Ag", "2a", 0, 0, 0]], "relaxed_in": "r²SCAN", "starting_structure": "a calculated one from the Alexandria database"}, "ground_state": {"method": "r²SCAN", "program": "our DFT code", "energy_above_hull_meV_per_atom": 23, "magnetic_order": "ferromagnetic"}, "notes_on_the_results": {"notes": ["By Löwdin's projections, Ni's d orbitals hold 8.60 electrons, and dxy + dx²−y² − (dxz + dyz)/2 − dz² is +0.10, with z along the axis of Vzz. These counts move charge from anions to cations, so they compare only between sites with like neighbours, and to about 0.03 electron. A positive imbalance makes Vzz more positive, but uneven p orbitals, which aren't counted, often outweigh it.", "The gradient at Pd1, Pd2, Pd3 and Pd4 is what is left of large parts that cancel. In our repeats of gradients over 0.3 × 10²¹ V/m² that passed our other checks, our DFT code's and VASP's sizes differed by over a quarter at 3 of 36 sites of Pd and 12 of 55 of Pt.", "At Pd1, Pd2, Pd3, Pd4 and Ag, a coarser mesh of k-points may change the gradient by up to a quarter, or by 0.04 × 10²¹ V/m² where it is small.", "Where the asymmetry is near 1, Vzz's sign and axis say little."]}, "run_times": {"this_property": ["Our DFT code, r²SCAN single point with electric field gradients, 2 runs (11 atoms, spin-polarised): 80 s (600 k-points) and 2.7 min (1,280 k-points) on 16 vCPUs (AMD EPYC).", "Our DFT code, r²SCAN single point (11 atoms, 640 k-points, spin-polarised): 2.0 min on 16 vCPUs (AMD EPYC).", "Together these used 97 vCPU-minutes."]}}